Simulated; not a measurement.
{"series": "O going under Cu(111)", "what_changes": "the coverage", "about": "These values are gathered from the members' own records, and the series may have further members that aren't given here. A pair of members is compared in the methods that have both. The methods disagree on it if two put it in opposite orders, each by more than any stated margin, and it's otherwise too close to tell if one is within that margin. Signs are counted likewise. A percentage is null where the mean size is within the margin. Agreement between methods doesn't show that they're right.", "quantities": [{"quantity": "the shallow state's energy over that on the face, in eV", "methods_and_checks": ["Plane-wave PAW DFT in VASP 6.6.1, with its usual datasets at 450 eV. rev-vdW-DF2 made the structures, from the proposals of the learned potential PET-MAD. RPBE, BEEF-vdW and r²SCAN+rVV10 are single points on those, with all lengths scaled to each one's own lattice. The face is an ideal one, in a small cell with no other defect, and energies are electronic unless they say otherwise. The shallow zone is the first 2 to 3 Å under the face, and the deep one the next as many. The values are for one atom going under, while any others stay on the face. Our check against measurements, mostly quoted ones, had only lone atoms in pure metals, with no halogen and only two on a lattice site. It added the interstitials' zero-point energies. For the deepest H's energy against the enthalpy of solution in the bulk, in 14 cases (H), rev-vdW-DF2 was off by a mean 0.11 eV (24% of their mean size), and by 21% in the changes between them, which met our mark. The first figure is 42% in RPBE, 52% in BEEF-vdW and 23% in r²SCAN+rVV10. For the face's state against the deepest, beside the enthalpy of segregation, in 15 cases (C, S, Si and H), rev-vdW-DF2 was off by a mean 0.29 eV (23% of their mean size), and by 56% in the changes between them, which missed our mark. The first figure is 25% in RPBE, 25% in BEEF-vdW and 30% in r²SCAN+rVV10. Those on a lattice site were off by 0.70 eV (50%) and 0.75 eV (79%), against measurements that we had marked beforehand as weak. For the barriers against measured ones, most of which are of diffusion in the bulk and were set beside the inner hop's, in 15 cases (C, H, N and O), rev-vdW-DF2 was off by a mean 0.24 eV (18% of their mean size), and by 34% in the changes between them, which missed our mark. The first figure is 17% in RPBE, 19% in BEEF-vdW and 19% in r²SCAN+rVV10."], "members": [{"member": "2.0 on each nm²", "rev-vdW-DF2": 1.39, "RPBE": 1.45, "BEEF-vdW": 1.31, "r²SCAN+rVV10": 1.51}, {"member": "5.9 on each nm²", "note": "The shallow state has one of the film's atoms 1.3 Å off its site, so its energy includes that rearrangement. The deep state isn't the lowest that was found. A structure with a further guest on another site lies 0.13 eV lower, in rev-vdW-DF2 on the structures' mesh, and such structures weren't sought for themselves. The top before the shallow state is mainly a motion of other atoms than the one that goes in, so its prefactors are rough. The top before the deep state has a minimum on its inner side that lies 0.13 eV under that side's state, so the barrier from there is that much higher.", "rev-vdW-DF2": 0.86, "RPBE": 0.97, "BEEF-vdW": 0.81, "r²SCAN+rVV10": 0.9}], "agreement": {"margin": 0.05, "all methods": {"on_each_member's_sign": {"agree": 2, "disagree": 0}, "on_each_pair's_order": {"agree": 1, "disagree": 0}}, "RPBE against rev-vdW-DF2": {"on_each_member's_sign": {"agree": 2, "disagree": 0}, "on_each_pair's_order": {"agree": 1, "disagree": 0}, "mean_difference": 0.085, "mean_absolute_difference_as_percent_of_the_mean_size": 7.6, "mean_absolute_difference_in_changes_between_members_as_percent_of_their_mean_size": 9.4}, "BEEF-vdW against rev-vdW-DF2": {"on_each_member's_sign": {"agree": 2, "disagree": 0}, "on_each_pair's_order": {"agree": 1, "disagree": 0}, "mean_difference": -0.065, "mean_absolute_difference_as_percent_of_the_mean_size": 5.8, "mean_absolute_difference_in_changes_between_members_as_percent_of_their_mean_size": 5.7}, "r²SCAN+rVV10 against rev-vdW-DF2": {"on_each_member's_sign": {"agree": 2, "disagree": 0}, "on_each_pair's_order": {"agree": 1, "disagree": 0}, "mean_difference": 0.08, "mean_absolute_difference_as_percent_of_the_mean_size": 7.1, "mean_absolute_difference_in_changes_between_members_as_percent_of_their_mean_size": 15.1}}}, {"quantity": "the deep state's energy over that on the face, in eV"}, {"quantity": "the barrier from the face to the shallow state, in eV", "methods_and_checks": ["Plane-wave PAW DFT in VASP 6.6.1, with its usual datasets at 450 eV. rev-vdW-DF2 made the structures, from the proposals of the learned potential PET-MAD. RPBE, BEEF-vdW and r²SCAN+rVV10 are single points on those, with all lengths scaled to each one's own lattice. The face is an ideal one, in a small cell with no other defect, and energies are electronic unless they say otherwise. The shallow zone is the first 2 to 3 Å under the face, and the deep one the next as many. The values are for one atom going under, while any others stay on the face. Our check against measurements, mostly quoted ones, had only lone atoms in pure metals, with no halogen and only two on a lattice site. It added the interstitials' zero-point energies. For the deepest H's energy against the enthalpy of solution in the bulk, in 14 cases (H), rev-vdW-DF2 was off by a mean 0.11 eV (24% of their mean size), and by 21% in the changes between them, which met our mark. The first figure is 42% in RPBE, 52% in BEEF-vdW and 23% in r²SCAN+rVV10. For the face's state against the deepest, beside the enthalpy of segregation, in 15 cases (C, S, Si and H), rev-vdW-DF2 was off by a mean 0.29 eV (23% of their mean size), and by 56% in the changes between them, which missed our mark. The first figure is 25% in RPBE, 25% in BEEF-vdW and 30% in r²SCAN+rVV10. Those on a lattice site were off by 0.70 eV (50%) and 0.75 eV (79%), against measurements that we had marked beforehand as weak. For the barriers against measured ones, most of which are of diffusion in the bulk and were set beside the inner hop's, in 15 cases (C, H, N and O), rev-vdW-DF2 was off by a mean 0.24 eV (18% of their mean size), and by 34% in the changes between them, which missed our mark. The first figure is 17% in RPBE, 19% in BEEF-vdW and 19% in r²SCAN+rVV10."], "members": [{"member": "2.0 on each nm²", "rev-vdW-DF2": 1.47, "RPBE": 1.45, "BEEF-vdW": 1.32, "r²SCAN+rVV10": 1.64}, {"member": "5.9 on each nm²", "note": "The shallow state has one of the film's atoms 1.3 Å off its site, so its energy includes that rearrangement. The deep state isn't the lowest that was found. A structure with a further guest on another site lies 0.13 eV lower, in rev-vdW-DF2 on the structures' mesh, and such structures weren't sought for themselves. The top before the shallow state is mainly a motion of other atoms than the one that goes in, so its prefactors are rough. The top before the deep state has a minimum on its inner side that lies 0.13 eV under that side's state, so the barrier from there is that much higher.", "rev-vdW-DF2": 1.16, "RPBE": 1.3, "BEEF-vdW": 1.1, "r²SCAN+rVV10": 1.14}], "agreement": {"margin": 0.05, "all methods": {"on_each_member's_sign": {"agree": 2, "disagree": 0}, "on_each_pair's_order": {"agree": 1, "disagree": 0}}, "RPBE against rev-vdW-DF2": {"on_each_member's_sign": {"agree": 2, "disagree": 0}, "on_each_pair's_order": {"agree": 1, "disagree": 0}, "mean_difference": 0.06, "mean_absolute_difference_as_percent_of_the_mean_size": 6.1, "mean_absolute_difference_in_changes_between_members_as_percent_of_their_mean_size": 51.6}, "BEEF-vdW against rev-vdW-DF2": {"on_each_member's_sign": {"agree": 2, "disagree": 0}, "on_each_pair's_order": {"agree": 1, "disagree": 0}, "mean_difference": -0.105, "mean_absolute_difference_as_percent_of_the_mean_size": 8.0, "mean_absolute_difference_in_changes_between_members_as_percent_of_their_mean_size": 29.0}, "r²SCAN+rVV10 against rev-vdW-DF2": {"on_each_member's_sign": {"agree": 2, "disagree": 0}, "on_each_pair's_order": {"agree": 1, "disagree": 0}, "mean_difference": 0.075, "mean_absolute_difference_as_percent_of_the_mean_size": 7.2, "mean_absolute_difference_in_changes_between_members_as_percent_of_their_mean_size": 61.3}}}, {"quantity": "the barrier from the shallow state to the deep state, in eV", "methods_and_checks": ["Plane-wave PAW DFT in VASP 6.6.1, with its usual datasets at 450 eV. rev-vdW-DF2 made the structures, from the proposals of the learned potential PET-MAD. RPBE, BEEF-vdW and r²SCAN+rVV10 are single points on those, with all lengths scaled to each one's own lattice. The face is an ideal one, in a small cell with no other defect, and energies are electronic unless they say otherwise. The shallow zone is the first 2 to 3 Å under the face, and the deep one the next as many. The values are for one atom going under, while any others stay on the face. Our check against measurements, mostly quoted ones, had only lone atoms in pure metals, with no halogen and only two on a lattice site. It added the interstitials' zero-point energies. For the deepest H's energy against the enthalpy of solution in the bulk, in 14 cases (H), rev-vdW-DF2 was off by a mean 0.11 eV (24% of their mean size), and by 21% in the changes between them, which met our mark. The first figure is 42% in RPBE, 52% in BEEF-vdW and 23% in r²SCAN+rVV10. For the face's state against the deepest, beside the enthalpy of segregation, in 15 cases (C, S, Si and H), rev-vdW-DF2 was off by a mean 0.29 eV (23% of their mean size), and by 56% in the changes between them, which missed our mark. The first figure is 25% in RPBE, 25% in BEEF-vdW and 30% in r²SCAN+rVV10. Those on a lattice site were off by 0.70 eV (50%) and 0.75 eV (79%), against measurements that we had marked beforehand as weak. For the barriers against measured ones, most of which are of diffusion in the bulk and were set beside the inner hop's, in 15 cases (C, H, N and O), rev-vdW-DF2 was off by a mean 0.24 eV (18% of their mean size), and by 34% in the changes between them, which missed our mark. The first figure is 17% in RPBE, 19% in BEEF-vdW and 19% in r²SCAN+rVV10."], "members": [{"member": "2.0 on each nm²", "rev-vdW-DF2": 1.15, "RPBE": 1.05, "BEEF-vdW": 1.04, "r²SCAN+rVV10": 1.32}, {"member": "5.9 on each nm²", "note": "The shallow state has one of the film's atoms 1.3 Å off its site, so its energy includes that rearrangement. The deep state isn't the lowest that was found. A structure with a further guest on another site lies 0.13 eV lower, in rev-vdW-DF2 on the structures' mesh, and such structures weren't sought for themselves. The top before the shallow state is mainly a motion of other atoms than the one that goes in, so its prefactors are rough. The top before the deep state has a minimum on its inner side that lies 0.13 eV under that side's state, so the barrier from there is that much higher.", "rev-vdW-DF2": 1.11, "RPBE": 0.91, "BEEF-vdW": 0.93, "r²SCAN+rVV10": 1.32}], "agreement": {"margin": 0.05, "all methods": {"on_each_member's_sign": {"agree": 2, "disagree": 0}, "on_each_pair's_order": {"agree": 0, "disagree": 0, "too_close_to_tell": 1}}, "RPBE against rev-vdW-DF2": {"on_each_member's_sign": {"agree": 2, "disagree": 0}, "on_each_pair's_order": {"agree": 0, "disagree": 0, "too_close_to_tell": 1}, "mean_difference": -0.15, "mean_absolute_difference_as_percent_of_the_mean_size": 13.3, "mean_absolute_difference_in_changes_between_members_as_percent_of_their_mean_size": null}, "BEEF-vdW against rev-vdW-DF2": {"on_each_member's_sign": {"agree": 2, "disagree": 0}, "on_each_pair's_order": {"agree": 0, "disagree": 0, "too_close_to_tell": 1}, "mean_difference": -0.145, "mean_absolute_difference_as_percent_of_the_mean_size": 12.8, "mean_absolute_difference_in_changes_between_members_as_percent_of_their_mean_size": null}, "r²SCAN+rVV10 against rev-vdW-DF2": {"on_each_member's_sign": {"agree": 2, "disagree": 0}, "on_each_pair's_order": {"agree": 0, "disagree": 0, "too_close_to_tell": 1}, "mean_difference": 0.19, "mean_absolute_difference_as_percent_of_the_mean_size": 16.8, "mean_absolute_difference_in_changes_between_members_as_percent_of_their_mean_size": null}}}]}